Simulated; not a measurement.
{"material": "amorphous SiO₂/largely crystalline HfO₂ with an oxide layer of Ta, at 10.9×10¹⁴ cations/cm²", "family": "thinner and thicker dipole layers between amorphous silica and largely crystalline hafnia", "design": {"dopant": "Ta", "codopant": null, "share": 50, "cations": 12}, "added_cations_1e14_per_cm2": {"Ta": 10.88}, "method": "Learned potentials made this structure. NEP89 quenched the two films, and PET-MAD relaxed them, and then, with every mass set to 25 u, melted the middle of the stack at 5000 K, held it at 3200 K for 4.5 ps, cooled it to 1400 K in 9 ps and then to 100 K, and relaxed it. r²SCAN at 500 eV (PAW, Γ point, dipole correction) then relaxed it for up to 12 steps, towards 0.12 eV/Å. Atoms tagged 0 stayed where the potentials put them, and those tagged 2 moved as one body. The undoped stacks' and crystalline oxides' values were calculated beforehand in the DFT code, with the same PAW files. A threshold shift is the vacuum step of a blank, which is the same stack with a layer of HfO₂, less this stack's. The blank's layer has as many cations as this one. What HSE06 adds to the blank is taken from a blank with eight. No cell was tested for whether bonds still join the silica to the hafnia.", "check_against_measurements": "At this dose the method failed its check. With La, Al and Y, mean shifts from the blank were 0.37 V off, where predicting no shift gives 0.29, though the three came out in the measured order. From the stack with no layer, which wasn't the check's zero, they were 0.20 V off. The measured values were interpolated or scaled from other doses, and the other elements and quantities are unchecked at this one. Measured with Ta alone, in other stacks: about +0.1 V from a cap of unknown dose (Sato et al., VLSI Symposium 2008).", "limits": "There is no silicon channel, gate metal or fixed charge, and the layer was put at the interface by hand. The potentials have no explicit long-range electrostatics. PET-MAD's energies favour large dipoles more than r²SCAN's do, so it probably exaggerates differences between layers. The slab's free faces can set its gap. The melt's height is fixed by an assumed volume for each oxide, which the added thickness mostly repeats.", "note": "This is one small glass. Its step scatters from glass to glass by 0.6 to 1.2 V, depending on the layer, so only the mean of many is a prediction. A state's shares are as the DFT code divides it among the atoms, and another division would give other shares.", "zero_of_the_shifts": "The blank only adds HfO₂ to HfO₂, which should shift nothing, yet its vacuum step lies 0.41 ± 0.05 V from that of the stack with no layer, for an unknown cause. So the zero of these shifts is unsure by about that much, and those from the blank were mostly more negative than the measured ones. This layer's mean shift is negative from the blank and positive from the stack with no layer, so the calculation doesn't show which way it moves a threshold.", "threshold_shift_of_all_cells_V": {"mean": -0.365, "standard_error": 0.061, "cells": 128, "mean_from_the_stack_with_no_layer": 0.045}, "r2SCAN": {"vacuum_step_hafnia_less_silica_eV": -0.706, "slab_gap_eV": 3.018, "highest_filled_state_shares": {"O": 0.96, "Si": 0.0, "Hf": 0.04, "Ta": 0.0}, "lowest_empty_state_shares": {"O": 0.34, "Si": 0.01, "Hf": 0.02, "Ta": 0.64}, "threshold_shift_V": -1.05, "largest_force_left_eV_per_angstrom": 0.08, "dopants": {"Ta": {"effective_coordination_number": 5.02, "oxygen_bond_angstrom": 1.942, "share_of_its_oxygens_on_Si": 0.34, "share_of_its_oxygens_on_Hf": 0.36}}, "Si_O_Si_bridges": 40, "oxygens_on_one_Si": 16, "O_O_bonds": 0}, "structure_from_the_learned_potentials": {"cell_angstrom": [10.5, 10.5, 31.0], "elements": "O O O O O O O O O Si O O Si Si O Si Si Si O O O O O O O Si O O O O O Si O O O O O O O O O O Si Si Si O Si O O O Si O O O Si Si O O Si Si Si O Si O Si Si O O Si O Si Si O Hf O O Hf Hf Hf O O Hf Hf O O O O Hf O O O O Hf Hf Hf Hf Hf O O O O Hf Hf O O O Hf O Hf O O O Hf Hf O O Hf O O Hf O Hf O O O Hf Hf O O O O O O Hf O O O O O O O O O O Ta O O O O O O Ta Ta O O O O O O O O Ta Ta O O O Ta Ta O Ta Ta Ta O O Ta O O O O O O O O Ta O O", "tags": "011011101101010001010010001001110010000111001101111111010001000001001111211122121221111211221111112221122222122211212222221212211111221222121111111111111111111111111111111111111111111111", "positions_angstrom": [[2.528, 2.356, 7.629], [4.117, 9.369, 8.987], [9.626, 0.002, 10.46], [9.384, 2.866, 5.356], [10.143, 6.216, 11.783], [9.016, 9.273, 16.662], [7.309, 3.338, 12.753], [5.701, 1.542, 8.015], [5.481, 1.647, 10.573], [2.648, 8.648, 9.354], [9.777, 0.232, 5.626], [2.987, 7.787, 10.692], [1.121, 2.605, 8.403], [0.678, 0.482, 10.552], [4.651, 5.591, 5.087], [5.046, 5.304, 8.241], [5.757, 1.38, 6.402], [8.728, 9.502, 9.548], [10.267, 6.33, 7.442], [7.632, 0.443, 13.396], [6.161, 8.542, 7.744], [0.676, 4.146, 8.247], [3.422, 1.695, 11.865], [8.3, 8.687, 6.075], [2.06, 7.514, 8.227], [2.782, 2.344, 6.011], [1.09, 1.894, 9.834], [6.246, 7.569, 5.301], [6.214, 5.723, 7.209], [7.131, 9.918, 9.567], [1.588, 9.801, 9.835], [8.869, 6.458, 10.771], [2.756, 3.814, 5.323], [6.211, 10.37, 5.927], [7.469, 3.025, 10.022], [10.495, 1.789, 7.562], [9.468, 9.701, 8.081], [2.093, 6.323, 5.918], [4.251, 1.66, 5.789], [6.561, 10.017, 18.111], [9.446, 3.683, 11.54], [7.586, 5.566, 11.35], [6.706, 8.83, 6.247], [8.045, 3.649, 5.943], [4.422, 7.041, 10.821], [1.17, 9.38, 15.184], [3.29, 5.213, 5.905], [2.257, 1.402, 14.513], [10.362, 4.625, 13.884], [4.566, 6.18, 9.471], [4.965, 1.173, 12.01], [5.418, 3.911, 8.972], [5.45, 9.272, 20.948], [8.767, 7.977, 10.22], [1.117, 7.121, 6.956], [7.866, 3.916, 11.329], [1.428, 1.684, 5.362], [7.371, 4.934, 5.115], [9.78, 4.975, 8.208], [10.488, 4.682, 12.257], [6.162, 5.963, 5.604], [6.855, 2.518, 5.966], [9.676, 9.382, 6.51], [8.59, 4.231, 7.383], [10.389, 1.69, 5.93], [5.748, 9.032, 9.24], [3.717, 4.89, 7.436], [0.492, 8.458, 6.265], [6.019, 4.761, 15.722], [9.173, 5.466, 9.551], [6.051, 2.499, 9.332], [5.818, 10.153, 16.715], [3.516, 9.065, 25.913], [3.222, 0.893, 18.694], [0.081, 7.277, 17.539], [6.854, 3.359, 15.775], [1.767, 2.664, 25.483], [1.768, 7.913, 25.481], [1.918, 2.334, 21.83], [7.019, 6.624, 25.849], [4.106, 2.609, 21.825], [3.516, 5.249, 24.382], [5.267, 7.912, 25.481], [10.453, 9.798, 18.689], [5.307, 5.129, 17.152], [2.777, 3.856, 13.852], [3.926, 6.608, 15.475], [0.021, 10.499, 24.382], [2.882, 2.74, 18.236], [0.076, 5.422, 22.286], [0.015, 3.814, 25.906], [5.266, 9.379, 24.093], [1.741, 9.487, 21.158], [5.142, 4.46, 21.658], [1.723, 5.947, 21.219], [1.512, 4.134, 18.549], [6.973, 2.324, 19.274], [7.663, 3.955, 18.182], [0.018, 6.625, 25.849], [3.518, 1.374, 25.855], [1.768, 4.128, 24.091], [6.465, 5.7, 18.825], [5.128, 0.736, 21.705], [8.77, 9.383, 24.089], [1.769, 1.402, 23.901], [8.77, 6.654, 23.895], [8.767, 2.662, 25.476], [0.018, 9.066, 25.907], [8.987, 1.221, 21.818], [7.014, 3.813, 25.902], [5.264, 1.4, 23.895], [7.018, 1.373, 25.846], [8.912, 4.593, 21.494], [9.7, 7.041, 19.328], [5.267, 6.651, 23.898], [8.3, 8.503, 19.593], [5.266, 2.663, 25.476], [8.767, 4.131, 24.088], [8.773, 1.403, 23.893], [0.017, 5.248, 24.381], [1.77, 6.65, 23.898], [7.018, 10.497, 24.38], [10.348, 2.744, 21.881], [3.517, 3.816, 25.909], [1.839, 0.18, 17.239], [7.016, 5.248, 24.381], [3.517, 10.498, 24.387], [4.849, 7.402, 18.352], [2.401, 8.142, 17.116], [9.54, 4.829, 16.336], [9.596, 7.222, 15.067], [0.597, 7.769, 20.623], [1.77, 9.377, 24.089], [8.769, 7.915, 25.477], [6.127, 8.745, 15.945], [3.517, 6.623, 25.853], [0.018, 1.374, 25.853], [5.265, 4.13, 24.087], [3.422, 5.267, 22.246], [7.018, 9.064, 25.906], [1.908, 1.013, 20.335], [0.099, 10.469, 22.122], [7.037, 4.858, 22.303], [0.105, 5.255, 19.734], [8.459, 9.985, 18.535], [5.746, 3.946, 19.792], [1.961, 3.893, 20.616], [2.687, 5.934, 19.083], [5.376, 6.324, 20.563], [5.4, 1.764, 13.452], [1.354, 3.912, 11.843], [7.807, 7.562, 15.754], [7.253, 2.128, 14.184], [3.311, 10.477, 22.255], [1.781, 6.344, 14.158], [7.044, 0.526, 22.285], [6.406, 0.611, 15.526], [0.908, 0.941, 12.11], [8.168, 5.844, 20.077], [2.969, 7.739, 21.457], [4.276, 0.134, 16.971], [3.368, 6.6, 17.301], [6.159, 9.775, 13.91], [7.238, 8.285, 13.861], [8.103, 1.508, 17.711], [8.957, 2.234, 15.129], [8.91, 3.094, 16.867], [2.031, 2.374, 12.82], [5.692, 8.04, 10.548], [2.735, 10.394, 15.46], [0.527, 9.058, 17.019], [3.535, 5.584, 13.877], [8.007, 2.88, 20.89], [5.17, 1.269, 19.692], [0.316, 5.805, 15.32], [3.088, 9.401, 19.56], [8.302, 0.67, 19.995], [4.168, 9.674, 14.509], [7.035, 5.949, 15.249], [5.051, 4.574, 14.473], [5.29, 10.089, 12.197], [0.009, 2.954, 17.833], [1.778, 5.311, 16.728], [4.415, 7.993, 20.234], [4.312, 6.254, 12.248], [7.686, 6.909, 17.547]]}, "structure_after_r2SCAN": {"cell_angstrom": [10.5, 10.5, 31.0], "elements": "O O O O O O O O O Si O O Si Si O Si Si Si O O O O O O O Si O O O O O Si O O O O O O O O O O Si Si Si O Si O O O Si O O O Si Si O O Si Si Si O Si O Si Si O O Si O Si Si O Hf O O Hf Hf Hf O O Hf Hf O O O O Hf O O O O Hf Hf Hf Hf Hf O O O O Hf Hf O O O Hf O Hf O O O Hf Hf O O Hf O O Hf O Hf O O O Hf Hf O O O O O O Hf O O O O O O O O O O Ta O O O O O O Ta Ta O O O O O O O O Ta Ta O O O Ta Ta O Ta Ta Ta O O Ta O O O O O O O O Ta O O", "tags": "011011101101010001010010001001110010000111001101111111010001000001001111211122121221111211221111112221122222122211212222221212211111221222121111111111111111111111111111111111111111111111", "positions_angstrom": [[2.528, 2.356, 7.629], [4.118, 9.382, 8.974], [9.62, 0.018, 10.453], [9.384, 2.866, 5.356], [10.176, 6.218, 11.738], [9.03, 9.295, 16.532], [7.349, 3.334, 12.697], [5.701, 1.542, 8.015], [5.5, 1.687, 10.553], [2.648, 8.659, 9.342], [9.777, 0.232, 5.626], [3.0, 7.813, 10.684], [1.121, 2.605, 8.403], [0.674, 0.482, 10.545], [4.651, 5.591, 5.087], [5.046, 5.304, 8.241], [5.757, 1.38, 6.402], [8.726, 9.514, 9.546], [10.267, 6.33, 7.442], [7.676, 0.453, 13.322], [6.161, 8.542, 7.744], [0.676, 4.146, 8.247], [3.422, 1.663, 11.819], [8.3, 8.687, 6.075], [2.06, 7.514, 8.227], [2.782, 2.344, 6.011], [1.093, 1.892, 9.829], [6.246, 7.569, 5.301], [6.214, 5.723, 7.209], [7.133, 9.939, 9.546], [1.582, 9.804, 9.818], [8.879, 6.474, 10.761], [2.756, 3.814, 5.323], [6.211, 10.37, 5.927], [7.504, 3.036, 9.975], [10.495, 1.789, 7.562], [9.468, 9.701, 8.081], [2.093, 6.323, 5.918], [4.251, 1.66, 5.789], [6.577, 10.013, 18.005], [9.486, 3.688, 11.477], [7.61, 5.572, 11.346], [6.706, 8.83, 6.247], [8.045, 3.649, 5.943], [4.433, 7.065, 10.786], [1.187, 9.408, 15.061], [3.29, 5.213, 5.905], [2.29, 1.431, 14.464], [10.412, 4.589, 13.815], [4.555, 6.21, 9.436], [4.979, 1.188, 11.972], [5.421, 3.924, 8.982], [5.43, 9.313, 20.825], [8.769, 7.994, 10.22], [1.117, 7.121, 6.956], [7.905, 3.925, 11.286], [1.428, 1.684, 5.362], [7.371, 4.934, 5.115], [9.78, 4.975, 8.208], [10.541, 4.681, 12.191], [6.162, 5.963, 5.604], [6.855, 2.518, 5.966], [9.676, 9.382, 6.51], [8.59, 4.231, 7.383], [10.389, 1.69, 5.93], [5.75, 9.052, 9.228], [3.717, 4.89, 7.436], [0.492, 8.458, 6.265], [6.059, 4.776, 15.62], [9.154, 5.487, 9.53], [6.074, 2.515, 9.312], [5.834, 10.137, 16.612], [3.496, 9.092, 25.77], [3.229, 0.93, 18.575], [0.127, 7.318, 17.428], [6.874, 3.362, 15.701], [1.747, 2.691, 25.34], [1.748, 7.94, 25.337], [1.901, 2.366, 21.697], [6.999, 6.651, 25.706], [4.098, 2.65, 21.68], [3.496, 5.276, 24.239], [5.247, 7.939, 25.338], [10.466, 9.871, 18.554], [5.348, 5.168, 17.041], [2.796, 3.854, 13.797], [3.943, 6.623, 15.359], [0.001, 10.526, 24.239], [2.902, 2.773, 18.1], [0.069, 5.446, 22.14], [-0.005, 3.842, 25.763], [5.246, 9.406, 23.95], [1.726, 9.524, 21.024], [5.119, 4.51, 21.524], [1.708, 5.987, 21.093], [1.537, 4.164, 18.428], [6.966, 2.366, 19.154], [7.698, 3.996, 18.084], [-0.002, 6.652, 25.706], [3.499, 1.402, 25.712], [1.748, 4.155, 23.948], [6.483, 5.742, 18.728], [5.116, 0.78, 21.581], [8.75, 9.41, 23.946], [1.75, 1.429, 23.758], [8.751, 6.681, 23.752], [8.747, 2.689, 25.333], [-0.002, 9.093, 25.764], [8.973, 1.258, 21.688], [6.994, 3.84, 25.759], [5.244, 1.427, 23.752], [6.998, 1.4, 25.703], [8.887, 4.618, 21.394], [9.699, 7.058, 19.199], [5.247, 6.678, 23.754], [8.336, 8.548, 19.493], [5.246, 2.69, 25.333], [8.747, 4.158, 23.945], [8.753, 1.43, 23.75], [-0.003, 5.275, 24.238], [1.75, 6.677, 23.754], [6.998, 10.524, 24.237], [10.339, 2.779, 21.75], [3.497, 3.843, 25.765], [1.856, 0.211, 17.109], [6.996, 5.275, 24.238], [3.497, 10.525, 24.243], [4.858, 7.466, 18.227], [2.433, 8.192, 16.966], [9.586, 4.852, 16.241], [9.643, 7.24, 14.957], [0.593, 7.804, 20.485], [1.75, 9.404, 23.946], [8.749, 7.942, 25.334], [6.159, 8.732, 15.838], [3.497, 6.65, 25.71], [-0.002, 1.401, 25.709], [5.245, 4.156, 23.943], [3.397, 5.307, 22.106], [6.998, 9.091, 25.763], [1.907, 1.058, 20.187], [0.099, 10.516, 21.973], [7.01, 4.896, 22.167], [0.118, 5.294, 19.574], [8.476, 10.021, 18.427], [5.758, 3.991, 19.668], [1.962, 3.928, 20.481], [2.708, 5.976, 18.946], [5.367, 6.362, 20.431], [5.43, 1.782, 13.399], [1.405, 3.922, 11.758], [7.856, 7.571, 15.646], [7.296, 2.13, 14.131], [3.29, 10.528, 22.11], [1.802, 6.346, 14.036], [7.028, 0.555, 22.145], [6.443, 0.605, 15.441], [0.91, 0.929, 12.102], [8.168, 5.879, 19.974], [2.956, 7.789, 21.345], [4.298, 0.127, 16.864], [3.395, 6.653, 17.191], [6.213, 9.777, 13.819], [7.292, 8.284, 13.762], [8.107, 1.536, 17.6], [9.007, 2.26, 15.045], [8.936, 3.123, 16.788], [2.042, 2.37, 12.772], [5.71, 8.049, 10.522], [2.766, 10.387, 15.359], [0.529, 9.102, 16.891], [3.563, 5.574, 13.791], [7.982, 2.911, 20.784], [5.165, 1.301, 19.558], [0.361, 5.82, 15.222], [3.07, 9.424, 19.425], [8.286, 0.709, 19.872], [4.217, 9.701, 14.403], [7.097, 5.945, 15.148], [5.092, 4.581, 14.373], [5.338, 10.107, 12.114], [0.029, 2.962, 17.754], [1.818, 5.33, 16.607], [4.395, 8.04, 20.12], [4.361, 6.255, 12.185], [7.741, 6.938, 17.448]]}, "run_times": ["melt and quench of 2 cells with the learned potential PET-MAD, 64 runs (186 atoms): 2,757 to 5,511 s each on 4 vCPUs (AMD EPYC, Intel Xeon).", "r²SCAN relaxation, 128 runs (186 atoms): 140 to 1,916 s each on 16 vCPUs (AMD EPYC, Intel Xeon).", "HSE06 single point, 4 runs (186 atoms): 699 to 1,373 s each on 16 vCPUs (AMD EPYC, Intel Xeon)."]}